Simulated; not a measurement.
{"formula": "Li2RhO3", "space_group": "Fddd", "property": "relaxed structure and formation energy", "method": {"name": "r²SCAN", "program": "dft", "known_error": "On oxides and halides in our tests, it missed measured formation enthalpies by 0.07 eV per atom and volumes by 1% on average. Its competing phases and elements may have used any of our builds. Put on one zero, their energies agreed within 0.13 meV per atom in nine of ten, but about one magnetic run in fifty ended in another state."}, "notes": ["A learned potential took the relaxation's first steps, and DFT finished it. No distortion of lower symmetry was looked for, except any that an order of spins or orbitals brings, so the crystal may be unstable against one.", "The hull is built from a list of measured and predicted phases of these elements, in the same method. Most of those were relaxed by a learned potential and then loosely by DFT, which in a few left the potential's cell as it was.", "In our tests the cohesive energies of 22 transition metals missed by 0.4 eV per atom on average, and a compound carries its elements' errors in proportion.", "The states at the Fermi level are averaged over about 0.1 eV.", "A label such as Li1 counts that element's sites, in the structure's order.", "The formation energy is relative to bcc Li, fcc Rh and O₂ molecules.", "Without a U, r²SCAN can turn an insulating oxide or halide with moments into a metal.", "The calculation leaves out spin–orbit coupling, which is strong on Rh, and can change or remove the moments, and with them the order and any gap.", "r²SCAN can give a metal moments that are too large, or that the real one lacks, and can choose the wrong order."], "caution": "Some of these results are doubtful; see the notes after them.", "structure": {"origin_choice": 2, "cell": {"a": 5.855, "b": 8.242, "c": 17.581}, "sites": [["Li", "16g", 0.125, 0.125, 0.0454], ["Li", "16g", 0.125, 0.125, 0.3727], ["Rh", "16g", 0.125, 0.125, 0.5408], ["O", "16e", 0.3929, 0.125, 0.125], ["O", "32h", 0.1202, 0.3674, 0.7116]], "relaxed_in": "r²SCAN", "before_relaxation": {"source": "a calculated one from the Alexandria database", "space_group": "Fddd", "origin_choice": 2, "cell": {"a": 5.942, "b": 8.463, "c": 17.798}, "sites": [["Li", "16g", 0.125, 0.125, 0.0448], ["Li", "16g", 0.125, 0.125, 0.3734], ["Rh", "16g", 0.125, 0.125, 0.5418], ["O", "16e", 0.3886, 0.125, 0.125], ["O", "32h", 0.1191, 0.3649, 0.7122]]}}, "values": {"formation_energy_eV_per_atom": -1.585, "energy_above_hull_meV_per_atom": 0, "cohesive_energy_eV_per_atom": 4.44, "band_gap_eV": 0.0, "states_at_fermi_level_per_eV_per_atom": 0.42, "unenhanced_sommerfeld_coefficient_mJ_per_K2_per_mol_of_atoms": 1.0, "density_g_per_cm3": 5.16, "volume_Å3_per_atom": 8.84, "magnetic_order": "ferromagnetic", "kind_of_order_is_decided_in_this_method": false, "net_moment_μB_per_formula_unit": 1.0, "dimensions_of_bonding": 3, "is_polar": false, "nearest_neighbours_Å": {"Rh–O": 2.0, "Li–O": 2.06}, "neighbours": {"Li1": "6 O (4 at 2.10 and 2 at 2.13 Å) [LiO₆ octahedron, angles 85 to 97°]", "Li2": "6 O (2 at 2.06, 2 at 2.10 and 2 at 2.12 Å) [LiO₆ octahedron, angles 85 to 95°]", "Rh": "6 O (4 at 2.00 and 2 at 2.01 Å) [RhO₆ octahedron, angles 85 to 92°]", "O1": "2 Rh at 2.01 Å and 4 Li (2 at 2.06 and 2 at 2.10 Å)", "O2": "2 Rh at 2.00 Å and 4 Li (2 at 2.10, 1 at 2.12 and 1 at 2.13 Å)"}, "shortest_distances_of_other_pairs_Å": {"Li–Li": 2.8, "Rh–Rh": 2.91, "Li–Rh": 2.91}, "lowest_mixture_of_other_formulas": [{"formula": "Li5Rh3O8", "space_group": "P-1", "share_of_atoms": 0.667, "formation_energy_eV_per_atom": -1.558, "structure_is_by_analogy": true}, {"formula": "Li3RhO4", "space_group": "C2/m", "share_of_atoms": 0.333, "formation_energy_eV_per_atom": -1.613, "structure_is_from": "OQMD"}], "energy_above_that_mixture_meV_per_atom": -9}, "notes_on_the_results": {"notes": ["Through its 6 O, Li1 shares edges with 8 Li and 4 Rh, and corners with 2 Li (Li–O–Li 176°) and 4 Rh. Through its 6 O, Li2 shares edges with 7 Li and 5 Rh, and corners with 4 Li (Li–O–Li 174 to 176°) and 2 Rh. Through its 6 O, Rh shares edges with 9 Li and 3 Rh, and corners with 6 Li.", "Another structure of this formula, one from the Materials Project in space group C2/m, lies 1 meV per atom below the crystal, which counts as a tie, and has nearly the same volume.", "The relaxed crystal is itself among the listed phases, one built by analogy with a form of Li₂IrO₃.", "The magnetic order is undecided, since the lowest states are too close to rank with confidence."]}, "run_times": {"relaxation_and_ground_state": ["The learned potential PET-MAD, first guess at the structure, which DFT may not use (24 atoms): 16 s on 4 vCPUs (AMD EPYC).", "r²SCAN single point, 2 runs (24 atoms): 20 s (96 k-points, light settings) and 27 s (48 k-points, spin-polarised) on 4 vCPUs (Intel Xeon).", "r²SCAN single point, 17 runs (spin-polarised): from 9 s (48 atoms, 48 k-points, light settings) to 2.0 min (48 atoms, 192 k-points) on 16 vCPUs, summing to 9.5 min.", "r²SCAN relaxation, 6 runs (spin-polarised): from 40 s (24 atoms, 189 k-points, 9 steps) to 4.3 min (48 atoms, 96 k-points, 13 steps) on 16 vCPUs (Intel Xeon), summing to 18 min.", "r²SCAN single point, 2 runs (spin-polarised, light settings): 81 s (24 atoms, 96 k-points) and 91 s (48 atoms, 48 k-points) on 16 vCPUs (Intel Xeon).", "r²SCAN single point with band energies, 2 runs (24 atoms, 384 k-points, spin-polarised): 22 s (bands at 12 k-points) and 68 s (bands at 183 k-points) on 16 vCPUs (Intel Xeon).", "Together these used 8.5 vCPU-hours."]}}